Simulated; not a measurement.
{"formula": "Sr2LaSb2", "space_group": "P-3m1", "property": "relaxed structure and formation energy", "method": {"name": "r²SCAN+rVV10", "program": "dft"}, "notes": ["The values with spin–orbit coupling rest on a further run, with no atom moved and the spins started along c. All the others leave it out.", "The hull is built from a list of measured and predicted phases of these elements, in the same method. Most of those were relaxed by a learned potential and then loosely by DFT, which in a few left the potential's cell as it was.", "The states at the Fermi level are averaged over about 0.1 eV.", "Our list of phases has no other structure of this formula, so none was compared."], "caution": "Some of these results are doubtful; see the notes after them.", "structure": {"cell": {"a": 5.078, "c": 8.366}, "sites": [["La", "1a", 0, 0, 0], ["Sr", "2d", "1/3", "2/3", 0.3614], ["Sb", "2d", "1/3", "2/3", 0.7956]], "relaxed_in": "r²SCAN+rVV10", "before_relaxation": {"source": "a guess, made by putting other elements into a known structure and scaling its cell", "space_group": "P-3m1", "cell": {"a": 5.19, "c": 8.35}, "sites": [["La", "1a", 0, 0, 0], ["Sr", "2d", "1/3", "2/3", 0.3627], ["Sb", "2d", "1/3", "2/3", 0.7482]]}}, "values": {"formation_energy_eV_per_atom": -1.124, "energy_above_hull_meV_per_atom": 161, "cohesive_energy_eV_per_atom": 3.87, "band_gap_eV": 0.0, "states_at_fermi_level_per_eV_per_atom": 0.44, "unenhanced_sommerfeld_coefficient_mJ_per_K2_per_mol_of_atoms": 1.05, "density_g_per_cm3": 4.96, "volume_Å3_per_atom": 37.36, "magnetic_order": "ferromagnetic", "kind_of_order_is_decided_in_this_method": false, "net_moment_μB_per_formula_unit": 0.56, "formation_energy_with_spin_orbit_eV_per_atom": -1.126, "band_gap_with_spin_orbit_eV": 0.0, "states_at_fermi_level_with_spin_orbit_per_eV_per_atom": 0.44, "dimensions_of_bonding": 3, "is_polar": false, "nearest_neighbours_Å": {"Sr–Sb": 3.21, "La–Sb": 3.39}, "neighbours": {"La": "6 Sb at 3.39 Å [octahedron, angles 83 to 97°]", "Sr": "4 Sb (3 at 3.21 and 1 at 3.63 Å) and 3 Sr at 3.74 Å", "Sb": "4 Sr (3 at 3.21 and 1 at 3.63 Å) and 3 La at 3.39 Å"}, "lowest_mixture_of_other_formulas": [{"formula": "Sr3LaSb3", "space_group": "Cc", "share_of_atoms": 0.6, "formation_energy_eV_per_atom": -1.364, "structure_is_by_analogy": true}, {"formula": "Sr5Sb3", "space_group": "P6_3/mcm", "share_of_atoms": 0.229, "formation_energy_eV_per_atom": -1.224, "structure_is_from": "the Materials Project"}, {"formula": "La2Sb", "space_group": "I4/mmm", "share_of_atoms": 0.171, "formation_energy_eV_per_atom": -1.091, "structure_is_from": "the Materials Project"}], "energy_above_that_mixture_meV_per_atom": 161}, "notes_on_the_results": {"notes": ["DFT reaches this structure both by itself and after a learned potential has taken the relaxation's first steps. No distortion of lower symmetry was looked for, except any that an order of spins or orbitals brings, so the crystal may be unstable against one.", "A rougher run with slight opposed spins ended close enough in energy to parallel spins that those may not be the lowest, so the kind of order isn't decided.", "The formation energy is relative to fcc Sr (ferromagnetic in r²SCAN+rVV10, unlike the real metal; the moments lower that metal by about 8 meV per Sr atom), double hcp La and rhombohedral Sb.", "DFT often gives a metal weak moments that the real one lacks, so this one's may not be real."], "on_the_method": {"known_error": "On compounds with a large volume per atom in our tests, it missed measured formation enthalpies by 0.06 eV per atom and volumes by 1.7% on average. Its competing phases and elements may have used any of our builds. Put on one zero, their energies agreed within 0.13 meV per atom in nine of ten, but about one magnetic run in fifty ended in another state."}}, "run_times": {"relaxation_and_ground_state": ["The learned potential PET-MAD, first guess at the structure, which DFT may not use (5 atoms): 12 s on 4 vCPUs (AMD EPYC).", "r²SCAN+rVV10 single point, 10 runs (5 atoms): from 6 s (288 k-points, light settings) to 13 s (288 k-points, spin-polarised, light settings) on 4 vCPUs (AMD EPYC), summing to 91 s.", "r²SCAN+rVV10 single point, 6 runs (10 atoms, spin-polarised, light settings): from 7 s (144 k-points) to 12 s (120 k-points) on 16 vCPUs (AMD EPYC), summing to 57 s.", "r²SCAN+rVV10 relaxation, 9 runs (5 atoms): from 10 s (576 k-points, 4 steps) to 19 s (240 k-points, spin-polarised, 7 steps) on 16 vCPUs (AMD EPYC), summing to 2.0 min.", "r²SCAN+rVV10 single point with band energies (5 atoms, 576 k-points, bands at 173 k-points, spin-polarised): 14 s on 16 vCPUs (AMD EPYC).", "r²SCAN+rVV10 single point with density of states (5 atoms, 144 k-points, 1,152-point k-mesh for the density of states, spin-polarised): 8 s on 16 vCPUs (AMD EPYC).", "r²SCAN+rVV10+SOC single point with density of states (5 atoms, 144 k-points, 1,152-point k-mesh for the density of states): 18 s on 16 vCPUs (AMD EPYC).", "Together these used 64 vCPU-minutes."]}}